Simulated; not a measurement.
{"formula": "HfAu4", "space_group": "I4/m", "property": "relaxed structure and formation energy", "method": {"name": "r²SCAN", "program": "our DFT code", "known_error": "On alloys and other crystals with few anions or none in our tests, it missed measured formation enthalpies by 0.05 eV per atom and volumes by 1.5% on average. Its competing phases and elements may have used any of our builds. Put on one zero, their energies agreed within 0.13 meV per atom in nine of ten, but about one magnetic run in fifty ended in another state."}, "notes": ["A learned potential took the relaxation's first steps, and DFT finished it. No distortion of lower symmetry was looked for, except any that an order of spins or orbitals brings, so the crystal may be unstable against one.", "The values with spin–orbit coupling rest on a further run, with no atom moved. All the others leave it out. In our tests on six compounds, our DFT code and VASP differed by 0.01 eV per atom on average in the coupling's effect on the formation energy.", "The hull is built from a list of measured and predicted phases of these elements, in the same method. Most of those were relaxed by a learned potential and then loosely by DFT, which in a few left the potential's cell as it was.", "In our tests the cohesive energies of 22 transition metals missed by 0.4 eV per atom on average, and a compound carries its elements' errors in proportion.", "The states at the Fermi level are averaged over about 0.1 eV.", "The formation energy is relative to hcp Hf and fcc Au."], "structure": {"cell": {"a": 6.647, "c": 4.034}, "sites": [["Hf", "2a", 0, 0, 0], ["Au", "8h", 0.2053, 0.3944, 0]], "relaxed_in": "r²SCAN", "before_relaxation": {"source": "a calculated one, made by putting other elements into a structure from the Materials Project or the Crystallography Open Database and relaxing it with the learned potential PET-OMat", "space_group": "I4/m", "cell": {"a": 6.644, "c": 4.108}, "sites": [["Hf", "2a", 0, 0, 0], ["Au", "8h", 0.2051, 0.3961, 0]]}}, "values": {"formation_energy_eV_per_atom": -0.423, "energy_above_hull_meV_per_atom": 11, "cohesive_energy_eV_per_atom": 4.43, "band_gap_eV": 0.0, "states_at_fermi_level_per_eV_per_atom": 0.23, "unenhanced_sommerfeld_coefficient_mJ_per_K2_per_mol_of_atoms": 0.54, "density_g_per_cm3": 18.01, "volume_Å3_per_atom": 17.82, "magnetic_order": "none", "formation_energy_with_spin_orbit_eV_per_atom": -0.445, "band_gap_with_spin_orbit_eV": 0.0, "states_at_fermi_level_with_spin_orbit_per_eV_per_atom": 0.21, "dimensions_of_bonding": 3, "is_polar": false, "nearest_neighbours_Å": {"Au–Au": 2.85, "Hf–Au": 2.9}, "neighbours": {"Hf": "12 Au (8 at 2.90 and 4 at 2.96 Å) [cuboctahedron]", "Au": "9 Au at 2.85 to 3.07 Å and 3 Hf (2 at 2.90 and 1 at 2.96 Å) [cuboctahedron]"}, "lowest_mixture_of_other_formulas": [{"formula": "HfAu3", "space_group": "Pmmn", "share_of_atoms": 0.8, "formation_energy_eV_per_atom": -0.505, "structure_is_from": "the Materials Project"}, {"formula": "Au", "share_of_atoms": 0.2}], "energy_above_that_mixture_meV_per_atom": -18}, "notes_on_the_results": {"notes": ["The crystal lies 11 meV per atom above another structure of this formula, one built by analogy with a form of ZrAu₄, in space group Pnma. That structure has a formation energy of −0.433 eV per atom and 17.8 Å³ per atom, and is listed with 20 atoms in its primitive cell. On its own mesh of k-points, that structure's gap is zero in r²SCAN.", "The relaxed crystal is itself among the listed phases, one built by analogy with a form of TiAu₄.", "No lower state came from starting with parallel spins."]}, "run_times": {"relaxation_and_ground_state": ["Our DFT code, r²SCAN single point, 5 runs (5 atoms): from 7 s (360 k-points, light settings) to 17 s (1,215 k-points) on 4 vCPUs (AMD EPYC), summing to 53 s.", "Our DFT code, r²SCAN relaxation (5 atoms, 384 k-points, 5 steps): 14 s on 4 vCPUs (AMD EPYC).", "Our DFT code, r²SCAN single point with band energies (5 atoms, 500 k-points, bands at 366 k-points): 13 s on 4 vCPUs (AMD EPYC).", "Our DFT code, r²SCAN single point with density of states (5 atoms, 7×7×7 k-mesh, 14×14×14 k-mesh for the density of states): 13 s on 4 vCPUs (AMD EPYC).", "Our DFT code, r²SCAN+SOC single point with density of states (5 atoms, 7×7×7 k-mesh, 14×14×14 k-mesh for the density of states): 20 s on 16 vCPUs (AMD EPYC).", "Together these used 12 vCPU-minutes."]}}